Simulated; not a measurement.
{"formula": "Sc3ZrZn2", "space_group": "P4/mmm", "property": "magnetic ground state among collinear orders", "method": {"name": "r²SCAN", "program": "dft", "known_error": "On metals with no moment on V to Ni or in an f shell in our tests, it told rightly whether a magnet has a net moment or is an antiferromagnet in 4 of 7, gave moments to 7 of 18 that have no magnetic order, and made weak magnets' moments several times too large. Its competing phases and elements may have used any of our builds. Put on one zero, their energies agreed within 0.13 meV per atom in nine of ten, but about one magnetic run in fifty ended in another state."}, "caution": "Some of these results are doubtful; see the notes after them.", "values": {"magnetic_order": "none", "kind_of_order_is_decided_in_this_method": true, "net_moment_μB_per_formula_unit": 0.0, "list_of_orders": [{"order": "spins opposed in all of the Zr–Zr pairs at 3.26 Å and none at 11.50 Å (0.2 μB on Zr)", "energy_meV_per_magnetic_atom": -1.3}, {"order": "no moments", "energy_meV_per_magnetic_atom": 0}]}, "structure": {"cell": {"a": 3.266, "c": 11.452}, "sites": [["Sc", "1a", 0, 0, 0], ["Sc", "2g", 0, 0, 0.3024], ["Zr", "1d", 0.5, 0.5, 0.5], ["Zn", "2h", 0.5, 0.5, 0.1484]], "relaxed_in": "r²SCAN", "starting_structure": "a calculated one from the Alexandria database"}, "ground_state": {"method": "r²SCAN", "program": "dft", "energy_above_hull_meV_per_atom": 31}, "notes_on_the_results": {"notes": ["By their coarse meshes of k-points, the list's energies can be several meV off.", "No state is clearly lower than this one, of those found from nine collinear starts. The list's distances and energies, per Zr, are from rougher runs with fewer k-points, on the structure relaxed from parallel spins. With the two compared states relaxed and with the full k-points, the lowest of them lies 1.2 meV per Zr below this state, which is too little to count."]}}